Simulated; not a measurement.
{"material": "amorphous SiO₂/largely crystalline HfO₂ with an oxide layer of 50% Al and 50% Mg, at 3.6×10¹⁴ cations/cm²", "family": "thinner and thicker dipole layers between amorphous silica and largely crystalline hafnia", "design": {"dopant": "Mg", "codopant": "Al", "share": 50, "cations": 4}, "added_cations_1e14_per_cm2": {"Al": 1.81, "Mg": 1.81}, "method": "Learned potentials made this structure. NEP89 quenched the two films, and PET-MAD relaxed them, and then, with every mass set to 25 u, melted the middle of the stack at 5000 K, held it at 3200 K for 4.5 ps, cooled it to 1400 K in 9 ps and then to 100 K, and relaxed it. r²SCAN at 500 eV (PAW, Γ point, dipole correction) then relaxed it for up to 12 steps, towards 0.12 eV/Å. Atoms tagged 0 stayed where the potentials put them, and those tagged 2 moved as one body. The undoped stacks' and crystalline oxides' values were calculated beforehand in the DFT code, with the same PAW files. A threshold shift is the vacuum step of a blank, which is the same stack with a layer of HfO₂, less this stack's. The blank's layer has as many cations as this one. What HSE06 adds to the blank is taken from a blank with eight. No cell was tested for whether bonds still join the silica to the hafnia.", "check_against_measurements": "At this dose the method failed its check. With La, Al and Y, mean shifts from the blank were 0.165 V off, where predicting no shift gives 0.166, though the three came out in the measured order. From the stack with no layer, which wasn't the check's zero, they were 0.05 V off. The measured values were interpolated or scaled from other doses, and the other elements and quantities are unchecked at this one. Measured with Al alone, in other stacks: +40 mV for each 10¹⁴/cm² (Suarez-Segovia et al., IEEE Electron Device Letters), and +0.12 V for 0.56 nm of its oxide (Zheng et al., IEEE Transactions on Electron Devices, 2022). Measured with Mg alone, in other stacks: −0.2 V (Ritzenthaler et al., ICICDT 2015) and −0.5 V (Sato et al., VLSI Symposium 2008), both at unknown doses.", "limits": "There is no silicon channel, gate metal or fixed charge, and the layer was put at the interface by hand. The potentials have no explicit long-range electrostatics. PET-MAD's energies favour large dipoles more than r²SCAN's do, so it probably exaggerates differences between layers. The slab's free faces can set its gap. The melt's height is fixed by an assumed volume for each oxide, which the added thickness mostly repeats.", "note": "This is one small glass. Its step scatters from glass to glass by 0.6 to 1.2 V, depending on the layer, so only the mean of many is a prediction. A state's shares are as the DFT code divides it among the atoms, and another division would give other shares.", "zero_of_the_shifts": "The blank only adds HfO₂ to HfO₂, which should shift nothing, yet its vacuum step lies 0.21 ± 0.05 V from that of the stack with no layer, for an unknown cause. So the zero of these shifts is unsure by about that much, and those from the blank were mostly more negative than the measured ones. This layer's mean shift is negative from the blank and positive from the stack with no layer, so the calculation doesn't show which way it moves a threshold.", "threshold_shift_of_all_cells_V": {"mean": -0.054, "standard_error": 0.075, "cells": 126, "mean_from_the_stack_with_no_layer": 0.156}, "r2SCAN": {"vacuum_step_hafnia_less_silica_eV": -1.955, "slab_gap_eV": 3.722, "highest_filled_state_shares": {"Si": 0.03, "O": 0.95, "Hf": 0.0, "Mg": 0.02, "Al": 0.0}, "lowest_empty_state_shares": {"Si": 0.0, "O": 0.4, "Hf": 0.6, "Mg": 0.0, "Al": 0.0}, "threshold_shift_V": 0.016, "largest_force_left_eV_per_angstrom": 0.084, "dopants": {"Al": {"effective_coordination_number": 3.91, "oxygen_bond_angstrom": 1.789, "share_of_its_oxygens_on_Si": 0.71, "share_of_its_oxygens_on_Hf": 0.29}, "Mg": {"effective_coordination_number": 3.81, "oxygen_bond_angstrom": 2.022, "share_of_its_oxygens_on_Si": 0.78, "share_of_its_oxygens_on_Hf": 0.44}}, "Si_O_Si_bridges": 41, "oxygens_on_one_Si": 14, "O_O_bonds": 0}, "structure_from_the_learned_potentials": {"cell_angstrom": [10.5, 10.5, 27.0], "elements": "Si O O Si O O O O O O O O O O Si O O O O Si O Si O Si O O O Si O O Si O Si Si O O O O O Si O O Si Si Si Si Si O O O O O O Si Si O O O Si Si Si Si O O O O O O Si Si O O O O O Hf O O Hf Hf O O O Hf Hf O Hf O Hf O O Hf O O O O O O O O O O Hf Hf O Hf O Hf Hf Hf O O Hf O O O O O O O O Hf O O O O O O Hf O O Hf O Hf Hf O Hf O Hf Hf Hf O O O O Mg Mg O O O Al Al O", "tags": "011000001100101101111111010100100110011011101011111001101100001100000110122221121212221222111222221221211121111121112211121121211222111122212122111111111", "positions_angstrom": [[5.218, 5.362, 7.848], [0.362, 5.622, 9.599], [6.988, 3.091, 9.717], [4.324, 3.213, 5.959], [1.137, 1.319, 5.775], [6.629, 0.207, 5.977], [0.399, 10.289, 7.929], [4.559, 6.758, 7.289], [2.919, 3.35, 10.168], [5.115, 10.048, 13.227], [2.836, 3.386, 5.317], [2.194, 7.564, 6.505], [0.815, 8.62, 10.012], [7.838, 1.337, 8.094], [2.166, 2.267, 9.097], [8.192, 5.418, 9.791], [4.456, 1.588, 6.088], [8.922, 9.279, 9.493], [6.329, 5.68, 14.024], [7.299, 2.307, 15.081], [5.54, 5.341, 9.427], [3.995, 10.198, 9.125], [2.936, 0.895, 8.91], [7.248, 4.691, 13.148], [0.028, 6.51, 5.356], [0.127, 3.732, 14.451], [10.154, 7.907, 7.51], [0.954, 5.795, 11.128], [5.563, 3.87, 5.083], [4.366, 4.037, 7.381], [6.109, 9.881, 14.493], [4.326, 9.26, 6.136], [7.028, 4.199, 5.785], [9.533, 4.907, 8.981], [7.086, 8.672, 14.376], [3.38, 8.829, 8.501], [7.637, 2.713, 5.993], [4.464, 9.995, 10.64], [5.426, 1.705, 11.779], [1.472, 2.885, 6.053], [2.505, 2.7, 12.682], [9.515, 9.536, 12.113], [4.854, 5.654, 14.648], [0.607, 7.782, 6.186], [1.709, 3.04, 11.31], [0.201, 0.11, 6.308], [8.534, 10.093, 10.866], [6.37, 4.551, 11.739], [7.024, 0.751, 14.71], [8.614, 2.296, 16.121], [0.014, 6.801, 12.011], [1.792, 2.91, 7.645], [9.182, 0.542, 5.996], [6.816, 4.628, 10.151], [8.299, 2.19, 9.378], [9.522, 5.233, 7.406], [7.536, 3.215, 13.761], [1.029, 1.962, 10.284], [10.381, 8.952, 8.742], [7.81, 1.194, 6.493], [5.103, 0.162, 6.529], [3.623, 8.076, 7.075], [9.48, 3.276, 9.074], [8.752, 1.186, 10.554], [5.194, 0.178, 8.137], [0.514, 9.245, 5.472], [6.644, 5.122, 7.08], [0.252, 3.848, 5.58], [9.777, 5.136, 5.819], [5.513, 0.134, 11.735], [6.697, 1.847, 17.898], [8.309, 4.967, 5.097], [1.86, 7.389, 16.256], [5.392, 8.48, 20.092], [5.393, 5.761, 19.908], [1.895, 7.016, 21.49], [1.894, 5.762, 19.908], [10.49, 7.122, 17.865], [8.854, 5.973, 17.807], [5.39, 1.76, 21.481], [9.941, 7.694, 14.879], [3.64, 0.467, 21.846], [3.635, 9.804, 18.144], [7.141, 9.598, 20.378], [0.142, 4.353, 20.396], [1.889, 3.235, 20.099], [5.343, 3.332, 17.474], [7.139, 2.908, 21.916], [8.889, 1.76, 21.484], [8.892, 3.239, 20.103], [1.639, 5.704, 13.935], [1.985, 0.983, 17.582], [7.229, 9.863, 18.243], [7.141, 8.162, 21.912], [1.885, 0.512, 19.895], [8.896, 5.767, 19.914], [8.889, 0.513, 19.895], [1.894, 8.482, 20.092], [0.717, 4.253, 11.67], [0.14, 2.907, 21.917], [5.39, 0.509, 19.894], [0.046, 9.846, 18.245], [3.642, 4.35, 20.388], [10.11, 5.817, 14.132], [0.076, 4.574, 18.264], [5.576, 6.324, 17.963], [3.644, 8.164, 21.911], [1.927, 5.952, 17.752], [5.488, 0.275, 17.796], [10.451, 3.397, 16.499], [0.08, 1.834, 17.845], [3.809, 4.606, 18.317], [5.393, 7.014, 21.491], [8.633, 5.399, 12.919], [3.79, 7.249, 17.793], [9.298, 10.045, 16.014], [7.139, 0.466, 21.851], [3.645, 5.719, 21.863], [5.097, 5.38, 16.246], [2.479, 6.242, 11.465], [1.806, 8.555, 12.95], [3.643, 9.599, 20.374], [1.794, 4.637, 16.356], [9.28, 5.173, 16.031], [7.143, 5.719, 21.868], [4.072, 4.398, 13.939], [8.893, 8.485, 20.1], [5.141, 9.787, 15.894], [8.867, 0.624, 17.654], [5.392, 3.234, 20.096], [0.15, 5.72, 21.871], [1.889, 1.76, 21.483], [7.284, 7.18, 17.641], [3.434, 8.609, 16.354], [0.217, 8.661, 16.534], [5.912, 2.906, 15.66], [0.144, 9.601, 20.376], [0.137, 0.466, 21.851], [8.895, 7.017, 21.496], [2.121, 3.739, 14.479], [7.142, 4.353, 20.393], [1.734, 2.22, 15.946], [3.64, 2.908, 21.912], [0.147, 8.163, 21.91], [6.911, 4.618, 18.229], [8.871, 9.198, 14.144], [4.494, 3.26, 12.187], [3.964, 1.809, 17.642], [6.991, 9.976, 11.354], [3.976, 7.046, 14.412], [0.525, 8.533, 11.76], [2.575, 7.012, 13.121], [1.893, 9.935, 16.262]]}, "structure_after_r2SCAN": {"cell_angstrom": [10.5, 10.5, 27.0], "elements": "Si O O Si O O O O O O O O O O Si O O O O Si O Si O Si O O O Si O O Si O Si Si O O O O O Si O O Si Si Si Si Si O O O O O O Si Si O O O Si Si Si Si O O O O O O Si Si O O O O O Hf O O Hf Hf O O O Hf Hf O Hf O Hf O O Hf O O O O O O O O O O Hf Hf O Hf O Hf Hf Hf O O Hf O O O O O O O O Hf O O O O O O Hf O O Hf O Hf Hf O Hf O Hf Hf Hf O O O O Mg Mg O O O Al Al O", "tags": "011000001100101101111111010100100110011011101011111001101100001100000110122221121212221222111222221221211121111121112211121121211222111122212122111111111", "positions_angstrom": [[5.218, 5.362, 7.848], [0.351, 5.636, 9.526], [6.973, 3.12, 9.658], [4.324, 3.213, 5.959], [1.137, 1.319, 5.775], [6.629, 0.207, 5.977], [0.399, 10.289, 7.929], [4.559, 6.758, 7.289], [2.913, 3.322, 10.152], [4.99, 10.062, 13.096], [2.836, 3.386, 5.317], [2.194, 7.564, 6.505], [0.812, 8.626, 10.003], [7.838, 1.337, 8.094], [2.164, 2.247, 9.064], [8.172, 5.441, 9.772], [4.456, 1.588, 6.088], [8.907, 9.296, 9.452], [6.298, 5.633, 13.958], [7.138, 2.277, 14.889], [5.512, 5.366, 9.419], [3.984, 10.196, 9.092], [2.926, 0.884, 8.875], [7.182, 4.659, 13.028], [0.028, 6.51, 5.356], [0.029, 3.727, 14.223], [10.154, 7.907, 7.51], [0.955, 5.818, 11.027], [5.563, 3.87, 5.083], [4.366, 4.037, 7.381], [5.968, 9.84, 14.351], [4.326, 9.26, 6.136], [7.028, 4.199, 5.785], [9.506, 4.914, 8.965], [6.916, 8.612, 14.233], [3.38, 8.829, 8.501], [7.637, 2.713, 5.993], [4.432, 9.965, 10.596], [5.408, 1.717, 11.65], [1.472, 2.885, 6.053], [2.422, 2.591, 12.598], [9.463, 9.538, 12.049], [4.766, 5.638, 14.433], [0.607, 7.782, 6.186], [1.655, 3.009, 11.247], [0.201, 0.11, 6.308], [8.495, 10.111, 10.808], [6.267, 4.541, 11.659], [6.882, 0.706, 14.574], [8.442, 2.289, 15.926], [-0.016, 6.802, 11.914], [1.792, 2.91, 7.645], [9.182, 0.542, 5.996], [6.794, 4.649, 10.106], [8.283, 2.209, 9.359], [9.522, 5.233, 7.406], [7.468, 3.166, 13.585], [0.99, 1.953, 10.208], [10.381, 8.952, 8.742], [7.81, 1.194, 6.493], [5.103, 0.162, 6.529], [3.623, 8.076, 7.075], [9.473, 3.289, 9.088], [8.716, 1.21, 10.55], [5.194, 0.178, 8.137], [0.514, 9.245, 5.472], [6.644, 5.122, 7.08], [0.252, 3.848, 5.58], [9.777, 5.136, 5.819], [5.474, 0.148, 11.642], [6.493, 1.857, 17.643], [8.309, 4.967, 5.097], [1.681, 7.4, 16.003], [5.175, 8.492, 19.82], [5.176, 5.773, 19.636], [1.678, 7.028, 21.217], [1.678, 5.774, 19.636], [10.298, 7.11, 17.592], [8.666, 5.96, 17.525], [5.173, 1.772, 21.209], [9.765, 7.677, 14.661], [3.423, 0.479, 21.574], [3.412, 9.822, 17.883], [6.924, 9.61, 20.106], [-0.074, 4.365, 20.123], [1.672, 3.247, 19.827], [5.147, 3.346, 17.219], [6.922, 2.92, 21.643], [8.672, 1.772, 21.212], [8.675, 3.251, 19.83], [1.569, 5.721, 13.792], [1.815, 0.982, 17.332], [7.018, 9.872, 17.978], [6.924, 8.174, 21.64], [1.668, 0.524, 19.622], [8.679, 5.778, 19.642], [8.672, 0.525, 19.623], [1.677, 8.494, 19.819], [0.733, 4.276, 11.594], [-0.077, 2.919, 21.645], [5.173, 0.521, 19.622], [-0.175, 9.823, 17.994], [3.425, 4.362, 20.116], [10.022, 5.808, 13.921], [-0.161, 4.555, 18.013], [5.391, 6.332, 17.699], [3.427, 8.176, 21.638], [1.766, 5.981, 17.5], [5.285, 0.292, 17.547], [10.292, 3.383, 16.262], [-0.089, 1.807, 17.587], [3.595, 4.625, 18.064], [5.176, 7.026, 21.218], [8.554, 5.359, 12.711], [3.622, 7.272, 17.507], [9.131, 10.053, 15.756], [6.922, 0.478, 21.578], [3.428, 5.731, 21.591], [4.883, 5.309, 16.03], [2.466, 6.283, 11.341], [1.753, 8.56, 12.914], [3.426, 9.611, 20.102], [1.601, 4.648, 16.151], [9.112, 5.142, 15.766], [6.926, 5.731, 21.596], [3.967, 4.438, 13.666], [8.676, 8.497, 19.828], [4.964, 9.763, 15.698], [8.677, 0.62, 17.392], [5.176, 3.246, 19.824], [-0.067, 5.732, 21.599], [1.672, 1.772, 21.21], [7.097, 7.17, 17.369], [3.233, 8.629, 16.073], [0.039, 8.667, 16.283], [5.731, 2.884, 15.407], [-0.073, 9.612, 20.104], [-0.08, 0.478, 21.579], [8.678, 7.029, 21.224], [2.015, 3.744, 14.285], [6.925, 4.365, 20.121], [1.608, 2.245, 15.741], [3.423, 2.92, 21.64], [-0.07, 8.175, 21.638], [6.716, 4.622, 17.974], [8.683, 9.17, 13.949], [4.406, 3.263, 11.956], [3.777, 1.823, 17.392], [6.957, 9.978, 11.306], [3.927, 7.056, 14.234], [0.478, 8.552, 11.729], [2.526, 7.016, 12.995], [1.697, 9.957, 15.993]]}, "run_times": ["melt and quench of 2 cells with the learned potential PET-MAD, 64 runs (153 atoms): 1,910 to 5,342 s each on 4 vCPUs (AMD EPYC, Intel Xeon).", "r²SCAN relaxation, 128 runs (153 atoms): 105 to 599 s each on 16 vCPUs (AMD EPYC, Intel Xeon).", "HSE06 single point, 3 runs (153 atoms): 315 to 392 s each on 16 vCPUs (AMD EPYC)."]}